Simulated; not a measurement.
{"property": "XPS core-level shifts at a defect", "host": "wurtzite GaN", "formula": "GaN", "space_group": "P6_3mc", "defect": "Cd on a site of Ga next to Sc on a site of Ga", "symbol": "Cd_Ga–Sc_Ga(-1)", "charge": -1, "series": ["Core-level shifts of Cd in wurtzite GaN", "Core-level shifts of Sc in wurtzite GaN", "Core-level shifts of the host's atoms around a guest on a site of Ga next to Sc on a site of Ga in wurtzite GaN"], "method": "Every value is calculated by DFT, and not measured, in the plane-wave PAW program VASP 6.6.1. The cell has 156 sites, on a lattice from r²SCAN in our DFT code, with one mean-value k-point, a cutoff of 410 eV, a finer grid for the density than usual and the PAW files Cd, Ga_d_GW, N and Sc_sv. The start is the lowest state of this charge in an earlier search of many sites, shapes and spins, in r²SCAN and HSE06. Its relaxation is in the meta-GGA r²SCAN, as a closed shell. That state's bonds, charges and core levels are used to choose at most three atoms, within 5.5 Å of the defect. On that structure, r²SCAN, the screened hybrid HSE06 and the GGA PBEsol give each one's binding energy as the difference of two total energies (ΔSCF), without and with a whole core hole. Its electron leaves the cell, the valence electrons relax, and the atoms and the other core electrons are held. The hole has no spin, and there is no spin–orbit coupling. Such an energy holds a constant of the PAW file, so only its shift is given, from a reference in the same supercell. Our own code aligns each cell with the perfect one by its far atoms' core levels, and takes out the potential of a charged defect's images, as Kumagai and Oba's point charges (Phys. Rev. B 89, 195205) in the crystal's calculated static permittivity. Bader charges are from critic2, with the smooth valence density summed in the whole density's basins, so they can differ from all-electron ones. The warm-ups start from neutral atoms' density, which in a charged cell draws a harmless warning from VASP's mixer (BRMIX).", "definitions": "A positive shift is to a higher binding energy. It's that between two peaks of one sample, with one Fermi level, in the limit of few defects. A defect that moves the Fermi level also moves all the peaks together, which isn't counted. A charged defect's own potential is counted, with no screening by free carriers or by a nearby defect of the other sign. The initial-state part is from the Kohn–Sham core level in the ground state, and the screening part is the rest, which is negative where the electrons screen the hole better than at the reference. The final state is the one that an SCF with a closed shell reached, and there are no satellites, widths or intensities. Few atoms lie beside a dilute defect, so a shift doesn't show that its peak could be seen. A small v is a vacancy.", "lab_check": "This method missed its lab check, whose mark was a mean miss of 25%. On 36 shifts of a host's atom with one or two known bonds changed, r²SCAN's mean miss was 0.63 eV, or 56% of the measured shifts' mean size (59% in HSE06 and 52% in PBEsol). Of the 34 that were measured at 0.3 eV or more, it gave 33 the right sign and 1 almost no shift, but it gave the smaller shift of Si–H in silicon the wrong sign. All are lines of O, C, Si, Ge or As, so no metal's line was checked, and none was measured at a lone defect in a bulk crystal. They are of the same bond at a surface, at an interface or in a film, where its strain, screening and charge differ. Our shift was too large in 13 of the 14 where our defect was charged (mostly O–H), and too small in 15 of the 22 where it was neutral. On 6 shifts between two forms of a guest, mostly in heavily doped or implanted samples, r²SCAN's mean miss was 2.55 eV (89%), with every sign right. Most of that miss is from two shifts in SiO₂ between forms of opposite charge, which it made about 2.5 times too large.", "known_error": "In our tests in r²SCAN, a cell about twice as large moved 35 shifts at 16 charged defects by a mean 0.02 eV (1.5% of their mean size) and at most 0.08, and 12 shifts at 6 neutral ones by a mean 0.04 eV (6%) and at most 0.15, at a deep defect in silicon. A cutoff of 600 eV with harder PAW files for the light elements moved 20 shifts by a mean 0.01 eV (0.7%). Like atoms' core levels in the perfect cells differ by up to 0.04 eV, and mostly by under 0.01, so a shift of under 0.1 eV means little. Searching 61 defects again, with three times the random moves, found a lower state at 7 of their 183 stable charges (4%).", "lines": [{"line": "Cd 3d", "atom": "Cd1", "which": "the defect's own Cd", "neighbours_in_r²SCAN": "4 N at 2.18 Å", "Bader_charge_in_r²SCAN_e": 0.97, "against": "the line of Cd_Ga(-1) in the same crystal", "shift_eV": {"r²SCAN": 0.06, "HSE06": 0.06, "PBEsol": 0.06}, "agreement_between_methods": "The three methods agree that it's within 0.1 eV of zero. They span 0.00 eV.", "parts_in_r²SCAN_eV": {"initial_state": 0.09, "screening": -0.03}, "alignment_and_images_included_in_r²SCAN_eV": 0.01, "reference_sites_in_r²SCAN": [{"neighbours": "4 N at 2.18 Å", "Bader_charge_e": 0.98}]}, {"line": "Sc 2p", "atom": "Sc2", "which": "the defect's own Sc", "neighbours_in_r²SCAN": "4 N at 2.01 to 2.08 Å", "Bader_charge_in_r²SCAN_e": 1.86, "against": "the line of Sc_Ga(0) in the same crystal", "shift_eV": {"r²SCAN": -0.6, "HSE06": -0.61, "PBEsol": -0.59}, "agreement_between_methods": "The three methods agree on the sign. They span 0.02 eV, or 3% of their mean size.", "parts_in_r²SCAN_eV": {"initial_state": -0.58, "screening": -0.02}, "alignment_and_images_included_in_r²SCAN_eV": -0.34, "reference_sites_in_r²SCAN": [{"neighbours": "4 N at 2.06 to 2.07 Å", "Bader_charge_e": 1.87}]}, {"line": "N 1s", "atom": "N3", "which": "the N whose bonds the defect changes most, or one of several such, which is on or near a site of its own, 2.0 Å from the nearest part of the defect", "neighbours_in_r²SCAN": "2 Ga at 1.88 to 1.89 Å, 1 Sc at 2.01 Å and 1 Cd at 2.18 Å", "Bader_charge_in_r²SCAN_e": -1.62, "against": "the line of N in the perfect crystal", "shift_eV": {"r²SCAN": -1.32, "HSE06": -1.33, "PBEsol": -1.26}, "agreement_between_methods": "The three methods agree on the sign. They span 0.07 eV, or 5% of their mean size.", "parts_in_r²SCAN_eV": {"initial_state": -1.28, "screening": -0.04}, "alignment_and_images_included_in_r²SCAN_eV": -0.33, "reference_sites_in_r²SCAN": [{"neighbours": "4 Ga at 1.95 Å", "Bader_charge_e": -1.61}]}], "structure_in_r²SCAN": {"shape": "One Cd lies on a 4-fold site of Ga, with 4 N at 2.18 Å. One Sc lies on a 4-fold site of Ga, with 4 N at 2.01 to 2.08 Å. Those two atoms are 3.22 Å apart.", "largest_force_eV_per_Å": 0.03, "triplet_above_the_closed_shell_at_this_structure_and_k_point_eV": 3.06, "nearest_and_most_shifted_atoms": {"columns": "atom, x, y and z (Å from the defect's middle), Bader charge (e), and initial-state shift (eV; Cd 3d, Ga 2p, N 1s and Sc 2p) from its own site in the perfect crystal, or for one of the defect's own atoms from its reference", "rows": ["Cd1 -0.798 0.459 1.324 +0.97 +0.09", "Sc2 0.798 -0.459 -1.324 +1.86 -0.58", "N3 1.007 -0.581 0.669 -1.62 -1.28", "N4 2.504 0.527 -1.949 -1.67 -0.79", "N5 0.793 -2.429 -1.948 -1.67 -0.78", "N6 -0.927 0.536 -1.930 -1.67 -0.83", "N7 -2.587 -0.565 0.607 -1.59 -0.96", "N8 -0.800 0.458 3.508 -1.59 -0.90", "N9 -0.798 2.523 0.610 -1.59 -0.96", "N10 0.791 -0.455 -4.455 -1.63 -0.12", "Ga11 -0.832 0.485 -3.860 +1.60 -0.27", "Ga12 0.796 -2.332 -3.875 +1.60 -0.25", "Ga13 2.417 0.482 -3.876 +1.61 -0.25", "Ga14 0.800 -0.465 3.946 +1.62 -0.46", "Ga15 -2.419 -2.311 1.317 +1.61 -0.48", "Ga16 -0.799 2.304 3.951 +1.61 -0.44", "Ga17 -0.829 2.360 -1.283 +1.61 -0.53"]}, "references": {"Cd_Ga(-1)": "One Cd lies on a 4-fold site of Ga, with 4 N at 2.18 Å.", "Sc_Ga(0)": "One Sc lies on a 4-fold site of Ga, with 4 N at 2.06 to 2.07 Å."}, "primitive_cell_Å": ["3.1839 0.0000 0.0000", "-1.5920 2.7574 0.0000", "0.0000 0.0000 5.1846"], "supercell_matrix": [[3, -1, 1], [-2, -3, 2], [1, -2, -2]], "nearest_image_Å": 12.6}, "run_times": ["r²SCAN relaxation in VASP, with core levels and a triplet's single point, 3 runs (156 atoms): 599 to 1,542 s each on 16 vCPUs (AMD EPYC).", "r²SCAN relaxation of the perfect cell in VASP, with core levels (156 atoms): 701 s on 16 vCPUs (AMD EPYC).", "r²SCAN single point in VASP, and its Bader charges in critic2, 4 runs (156 atoms): 527 to 607 s each on 16 vCPUs (AMD EPYC).", "r²SCAN single points without a core hole and with each, in VASP, from a semilocal warm-up, 4 runs (156 atoms): 727 to 3,228 s each on 16 vCPUs (AMD EPYC, Intel Xeon).", "HSE06 single point without a core hole, in VASP, from a semilocal warm-up, 4 runs (156 atoms): 2,176 to 3,052 s each on 16 vCPUs (AMD EPYC).", "HSE06 single point with a core hole, in VASP, from a semilocal warm-up, 6 runs (156 atoms): 1,786 to 3,535 s each on 16 vCPUs (AMD EPYC, Intel Xeon).", "PBEsol single points without a core hole and with each, in VASP, from a semilocal warm-up, 4 runs (156 atoms): 472 to 1,842 s each on 16 vCPUs (AMD EPYC, Intel Xeon).", "PBEsol single point without a core hole, in VASP, from a semilocal warm-up (156 atoms): 181 s on 16 vCPUs (Intel Xeon)."]}